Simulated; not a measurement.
{"material": "AlN with In on 33.3% of the cation sites, as a (0001) film at -2% biaxial strain", "series": ["AlN with 16 X on cation sites, in a cell of 48 formula units, as a film at -2% strain: the element X changes", "AlN with n In on cation sites, in a cell of 48 formula units, as a film at -2% strain: the number n changes", "AlN with 16 In on cation sites, in a cell of 48 formula units, as a film: the strain changes"], "method": "Plane-wave PAW DFT in our DFT code, with static nuclei, in a neutral periodic cell of 48 formula units, Al32In16N48. Structures were searched with the learned potential PET-MAD, which also proposed the steps, and relaxed on r²SCAN+rVV10's forces at the k-point (¼, ¼, ¼). Values in r²SCAN, PBEsol and LDA are each relaxed again in that functional, on its own lattice, and HSE06's are single points on the r²SCAN+rVV10 structures. Energies, gaps and charges are taken on four k-points that include Γ, after a search for lower electronic states, which also tries spin in the main method, and in the others if the gap is narrow. A gap is between the last filled and the first empty level there, a defect's included. The smooth cutoff is centred at 570 eV, or 510 eV in HSE06. The film is a bulk cell with no surfaces, whose plane is held at this strain from the same composition's stress-free wurtzite phase (positive is tensile). Its height is free. The cations are in one fixed quasi-random arrangement. Coordinations are Hoppe's effective ones, with their weighted bond lengths. The layered structure is the wurtzite's own cell, relaxed with each column's mean buckling held at zero, so it needn't be a minimum. Two cells' levels are lined up by the mean electrostatic potential at their N atoms. There is no vibrational, surface or interface energy.", "known_errors": ["The checks against measurements give mean differences, for r²SCAN+rVV10 unless another method is named. Our marks were set beforehand. A value's is in brackets, and changes between compositions or stresses have to be within 50% of their size, with 80% going the right way.", "The lattice constant a, against AlScN and GaScN films: 0.8% off on 13 values (mark 1%); the changes are 31% off; 9 of 9 go the right way. This met our marks.", "The ratio c/a, against AlScN, AlBN, GaScN and ZnMgO films: 0.9% off on 20 values (mark 1.5%); the changes are 33% off; 12 of 12 go the right way. This met our marks.", "The HSE06 gap, against AlScN, AlBN, AlYN and ZnMgO films: 12% off on 13 values (mark 10%); the changes are 39% off; 7 of 8 go the right way. This missed our marks.", "The dopant's share past which rock salt is lower than wurtzite, against where it first appears in films: 33% off on 4 values (mark 25%). This missed our marks. It's 49% against 35 to 40% in AlScN, 37% against 58% in ZnMgO, and 19% against 30% in AlCrN.", "Other dopants weren't checked, nor the effects of vacancies or strain.", "VASP's r²SCAN+rVV10 differs by 1% on 7 energies (of 339 meV per formula unit on average).", "In undoped crystals, on 33 energies (of 350 meV per formula unit on average), the differences from the RPA are 3% for r²SCAN+rVV10, 5% for r²SCAN, 9% for PBEsol, 6% for LDA and 4% for HSE06.", "A doped cell's stress-free phases are searched twice, the second time harder. So a lower form may remain.", "Another quasi-random arrangement of the dopants changed 36 energies between phases by 5% on average, and 27 meV per formula unit at most."], "energy_over_the_wurtzite_phase_meV_per_formula_unit": {"layered hexagonal (held flat)": {"r²SCAN+rVV10": 654.6, "r²SCAN": 640.7, "PBEsol": 624.0, "LDA": 651.1, "HSE06": 643.4, "methods_agree_on_the_sign": "yes"}}, "lowest_of_these": {"r²SCAN+rVV10": "wurtzite", "r²SCAN": "wurtzite", "PBEsol": "wurtzite", "LDA": "wurtzite", "HSE06": "wurtzite"}, "changes": {"from": "AlN with In on 33.3% of the cation sites, as a (0001) film at 0% biaxial strain", "the layered hexagonal (held flat) phase's energy over the wurtzite phase's, in meV per formula unit": {"r²SCAN+rVV10": 131.7, "r²SCAN": 121.0, "PBEsol": 129.9, "LDA": 137.9, "HSE06": 125.9, "methods_agree_on_the_sign": "yes"}, "the wurtzite phase's gap, in eV": {"r²SCAN+rVV10": 0.01, "r²SCAN": 0.01, "PBEsol": 0.0, "LDA": -0.01, "HSE06": 0.02, "methods_agree_on_the_sign": "too close to tell"}, "the wurtzite phase's last filled and first empty levels, in eV": {"HSE06": [0.05, 0.07]}}, "phases": {"wurtzite": {"search": "PET-MAD relaxed 17 starts, of which 17 kept this phase, and r²SCAN+rVV10 refined 1.", "r²SCAN+rVV10": {"a_A": 3.177, "c_A": 5.29, "c_over_a": 1.665, "mean_u": 0.3736, "least_and_most_buckling_of_a_column_A": [0.5, 0.79], "volume_per_cation_site_A3": 23.12, "by_element": {"Al": {"coordination": 4.0, "bond_A": 1.89, "bader_charge_e": 2.5}, "In": {"coordination": 4.0, "bond_A": 2.11, "bader_charge_e": 1.55}, "N": {"coordination": 3.7, "bond_A": 1.932, "bader_charge_e": -2.18}}, "mean_stress_in_the_plane_GPa": -8.4}, "r²SCAN": {"a_A": 3.182, "c_A": 5.298}, "PBEsol": {"a_A": 3.181, "c_A": 5.302}, "LDA": {"a_A": 3.155, "c_A": 5.262}, "gap_eV": {"r²SCAN+rVV10": 2.46, "r²SCAN": 2.47, "PBEsol": 1.98, "LDA": 2.14, "HSE06": 3.25}}, "layered hexagonal (held flat)": {"r²SCAN+rVV10": {"a_A": 3.177, "c_A": 5.332, "c_over_a": 1.679, "mean_u": 0.5, "least_and_most_buckling_of_a_column_A": [0.0, 0.0], "volume_per_cation_site_A3": 23.3, "by_element": {"Al": {"coordination": 3.4, "bond_A": 1.806, "bader_charge_e": 2.5}, "In": {"coordination": 3.3, "bond_A": 2.032, "bader_charge_e": 1.59}, "N": {"coordination": 3.0, "bond_A": 1.847, "bader_charge_e": -2.19}}, "mean_stress_in_the_plane_GPa": -26.8}, "r²SCAN": {"a_A": 3.182, "c_A": 5.412}, "PBEsol": {"a_A": 3.181, "c_A": 5.344}, "LDA": {"a_A": 3.155, "c_A": 5.284}, "gap_eV": {"r²SCAN+rVV10": 2.1, "r²SCAN": 2.06, "PBEsol": 1.63, "LDA": 1.8, "HSE06": 2.84}, "last_filled_and_first_empty_levels'_shifts_from_the_wurtzite_phase_eV": {"HSE06": [0.22, -0.18]}}}, "r²SCAN+rVV10_structure_of_the_wurtzite_phase": {"cell_A": [[9.531, 0.0, 0.0], [0.0, 11.005, 0.0], [0.0, 0.0, 10.579]], "fractional_positions": {"Al": "0.9978 0.0098 0.9956; 0.1628 0.2464 0.9987; 0.9968 0.1606 0.2451; 0.9934 0.0079 0.4991; 0.1553 0.2510 0.5002; 0.9944 0.1676 0.7477; 0.1578 0.4127 0.7504; 0.9953 0.6736 0.2612; 0.1587 0.9258 0.2526; 0.9910 0.4983 0.5100; 0.9922 0.6665 0.7431; 0.1568 0.9208 0.7499; 0.3310 0.1673 0.2564; 0.5059 0.4111 0.2502; 0.5093 0.2502 0.4887; 0.3348 0.4947 0.0014; 0.5041 0.7451 0.9943; 0.5063 0.9204 0.2562; 0.5129 0.7527 0.5055; 0.5079 0.9133 0.7437; 0.8319 0.2470 0.9901; 0.6715 0.1625 0.2574; 0.6742 0.9992 0.4987; 0.8334 0.2477 0.5031; 0.6734 0.1622 0.7384; 0.8326 0.4138 0.7446; 0.6636 0.4999 0.9935; 0.8385 0.9222 0.2576; 0.6733 0.5008 0.5052; 0.8318 0.7520 0.5041; 0.6738 0.6689 0.7449; 0.8377 0.9197 0.7404", "In": "0.1633 0.4105 0.2520; 0.9955 0.4922 0.9938; 0.1578 0.7539 0.0045; 0.1600 0.7554 0.4998; 0.3358 0.9936 0.0080; 0.5060 0.2522 0.0108; 0.3375 0.0028 0.4958; 0.3310 0.1656 0.7455; 0.5074 0.4127 0.7496; 0.3388 0.6707 0.2441; 0.3367 0.4945 0.4992; 0.3335 0.6720 0.7562; 0.6695 0.9990 0.0020; 0.8302 0.4105 0.2563; 0.8300 0.7546 0.9993; 0.6666 0.6680 0.2551", "N": "0.9969 0.0012 0.1814; 0.1637 0.2303 0.1803; 0.9941 0.1689 0.4313; 0.1447 0.4123 0.4501; 0.9992 0.0066 0.6808; 0.1466 0.2544 0.6801; 0.9987 0.1722 0.9322; 0.1810 0.4051 0.9333; 0.9964 0.5201 0.1911; 0.1503 0.7625 0.2070; 0.9805 0.6565 0.4397; 0.1467 0.9332 0.4275; 0.9967 0.4998 0.6919; 0.1470 0.7595 0.6992; 0.9955 0.6629 0.9158; 0.1500 0.9299 0.9273; 0.3354 0.0000 0.2135; 0.5034 0.2431 0.2121; 0.3297 0.1898 0.4360; 0.5240 0.4127 0.4304; 0.3331 0.9786 0.6961; 0.5174 0.2382 0.6666; 0.3233 0.1719 0.9439; 0.4992 0.4291 0.9453; 0.3484 0.4872 0.1814; 0.5069 0.7734 0.1696; 0.3528 0.6782 0.4452; 0.5215 0.9098 0.4343; 0.3166 0.4909 0.6958; 0.5182 0.7543 0.6824; 0.3420 0.6586 0.9583; 0.5031 0.8987 0.9207; 0.6707 0.0008 0.2053; 0.8318 0.2325 0.1753; 0.6736 0.1632 0.4378; 0.8316 0.4123 0.4576; 0.6704 0.9983 0.6817; 0.8340 0.2488 0.6842; 0.6769 0.1714 0.9170; 0.8128 0.4059 0.9265; 0.6543 0.4930 0.1723; 0.8464 0.7636 0.1999; 0.6706 0.6648 0.4554; 0.8368 0.9168 0.4410; 0.6837 0.5089 0.6823; 0.8341 0.7546 0.6853; 0.6559 0.6581 0.9264; 0.8504 0.9284 0.9183"}}, "run_times": ["one phase's search with PET-MAD, and its r²SCAN+rVV10 relaxations in our DFT code (96 atoms): 189 s on 4 vCPUs (AMD EPYC).", "one phase's search with PET-MAD, and its r²SCAN+rVV10 relaxations in our DFT code (96 atoms): 113 s on 8 vCPUs (AMD EPYC).", "one phase's r²SCAN+rVV10 relaxations in our DFT code as a clamped film, with starts and steps from PET-MAD (96 atoms): 168 s on 8 vCPUs (AMD EPYC).", "one route's r²SCAN+rVV10 relaxations and elastic bands in our DFT code, with starts and steps from PET-MAD (96 atoms): 984 s on 8 vCPUs (AMD EPYC).", "r²SCAN+rVV10 single points in our DFT code, with a search for lower electronic states and Bader charges (96 atoms): 709 s on 8 vCPUs (Intel Xeon).", "the phases, bands and saddle relaxed again in r²SCAN, in our DFT code, with steps from PET-MAD (96 atoms): 918 s on 8 vCPUs (Intel Xeon).", "r²SCAN single points in our DFT code, with a search for lower electronic states (96 atoms): 140 s on 8 vCPUs (Intel Xeon).", "the phases, bands and saddle relaxed again in PBEsol, in our DFT code, with steps from PET-MAD (96 atoms): 415 s on 8 vCPUs (Intel Xeon).", "PBEsol single points in our DFT code, with a search for lower electronic states (96 atoms): 53 s on 8 vCPUs (AMD EPYC).", "the phases, bands and saddle relaxed again in LDA, in our DFT code, with steps from PET-MAD (96 atoms): 531 s on 8 vCPUs (Intel Xeon).", "LDA single points in our DFT code, with a search for lower electronic states (96 atoms): 94 s on 8 vCPUs (Intel Xeon).", "HSE06 single points in our DFT code, with a search for lower electronic states (96 atoms): 986 s on 16 vCPUs (Intel Xeon)."]}